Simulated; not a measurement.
{"formula": "BaCa2LaIr", "space_group": "P4/mmm", "property": "orbital make-up of the electronic states", "method": {"name": "r²SCAN, with Löwdin's projections of the states", "program": "our DFT code", "known_error": "In our tests on 61 crystals, our DFT code and VASP agreed within 0.05 eV on a centre and 1 point on a share nine times in ten, but another choice of orbitals often changes a share by 10 to 60% of itself, and typically moves a centre by 0.1 eV, or by 0.3 for an early metal's d and 0.7 for a metal's p."}, "notes": ["Our DFT code projects the states on free atoms' orbitals, made orthogonal by Löwdin's method, and our own script averages over energy, so counts and shares are approximate.", "A shell's centre is the mean energy of the middle 80% of its filled states, over all its element's atoms, and its marks are the means around their 10% and 90% points. Its count includes its share of the bonds, so a formally empty shell has one too.", "Energies are from the Fermi level, and states are counted down to −12 eV, or −17 for Ba 5p and La 5d. A shell may have gaps between its marks, so its centre is a mean and needn't be a level. Weight in a distant band can pull a mark far out, and the centre too.", "Densities of states are of both spins, and are converged to about 5%, except beside narrow peaks and in dips. Those at the Fermi level are averaged over about 0.1 eV, so beside a steep edge they take in its tail.", "The rest of the states lies in shells that aren't named, such as most elements' outer s, or in no orbital, as between the atoms. Most metals' empty p shells aren't projected on, so their neighbours' counts and shares take in part of that weight.", "The empty d shells of Ba and Ca are projected on for the shares, and not for the counts.", "The d shells of Ba, Ca and La are wide enough to take in part of the neighbours' states, so their weight in the filled states and at the Fermi level can be too high.", "The f shell of La is empty in the free atom, so its count is mixed in from other states, and its weight in the filled states and at the Fermi level depends much on the projection.", "These states are calculated without spin–orbit coupling, which would split Ba 5p and Ir 5d."], "values": {"filled_shells": {"Ba 5p": {"electrons_per_atom": 6.0, "centre_eV": -14.58, "lower_mark_eV": -14.6, "upper_mark_eV": -14.5}, "La 5d": {"electrons_per_atom": 2.6, "centre_eV": -1.52, "lower_mark_eV": -3.1, "upper_mark_eV": -0.2}, "La 4f": {"electrons_per_atom": 0.2, "centre_eV": -1.71, "lower_mark_eV": -2.5, "upper_mark_eV": -0.4}, "Ir 5d": {"electrons_per_atom": 8.4, "centre_eV": -2.24, "lower_mark_eV": -2.8, "upper_mark_eV": -1.5}}, "states_at_the_fermi_level_per_eV_per_atom": 0.81, "mean_states_per_eV_per_atom_in_ranges_from_the_fermi_level": {"−1.5 to 0 eV": 0.8, "−0.3 to 0 eV": 0.78, "0 to 0.3 eV": 0.69, "0 to 1.5 eV": 1.09}, "shares_at_the_fermi_level_percent": {"Ba 5d": 34, "La 5d": 22, "Ca 3d": 18, "Ir 5d": 4, "La 4f": 2, "the rest": 20}, "states_at_the_fermi_level_per_eV_per_atom_of_its_element": {"Ba 5d": 1.36, "Ca 3d": 0.36, "La 5d": 0.9, "La 4f": 0.073, "Ir 5d": 0.18}}, "structure": {"cell": {"a": 5.836, "c": 5.528}, "sites": [["Ba", "1a", 0, 0, 0], ["Ca", "2e", 0, 0.5, 0.5], ["La", "1c", 0.5, 0.5, 0], ["Ir", "1d", 0.5, 0.5, 0.5]], "relaxed_in": "r²SCAN", "starting_structure": "a calculated one from the Alexandria database"}, "ground_state": {"method": "r²SCAN", "program": "our DFT code", "energy_above_hull_meV_per_atom": 34, "magnetic_order": "none"}, "notes_on_the_results": {"notes": ["Within 1.5 eV of the Fermi level the density of states, per eV and atom and averaged over about 0.1 eV, is highest (1.67) at +1.35 eV. Within 1.5 eV of the Fermi level it is lowest (0.33) at −0.95 eV."]}, "run_times": {"this_property": ["Our DFT code, r²SCAN single point with density of states, 2 runs (5 atoms, 252 k-points, 1,452-point k-mesh for the density of states): 30 to 32 s each on 4 vCPUs (AMD EPYC).", "Of these, the runs added for the analysis of the shells (methods run: r²SCAN) used 2.0 vCPU-minutes.", "Of these, the runs added for the analysis of the Fermi level (methods run: r²SCAN) used 2.1 vCPU-minutes.", "A calculation may also rest on runs that weren't added for it."]}}